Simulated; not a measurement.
{"formula": "Li4ReO5", "space_group": "P-1", "property": "relaxed structure and formation energy", "method": {"name": "r²SCAN", "program": "dft", "known_error": "On oxides and halides in our tests, it missed measured formation enthalpies by 0.07 eV per atom and volumes by 1% on average. Its competing phases and elements may have used any of our builds. Put on one zero, their energies agreed within 0.13 meV per atom in nine of ten, but about one magnetic run in fifty ended in another state."}, "notes": ["A learned potential took the relaxation's first steps, and DFT finished it. No distortion of lower symmetry was looked for, except any that an order of spins or orbitals brings, so the crystal may be unstable against one.", "The values with spin–orbit coupling rest on a further run, with no atom moved and the spins started along c. All the others leave it out.", "The hull is built from a list of measured and predicted phases of these elements, in the same method. Most of those were relaxed by a learned potential and then loosely by DFT, which in a few left the potential's cell as it was.", "In our tests the cohesive energies of 22 transition metals missed by 0.4 eV per atom on average, and a compound carries its elements' errors in proportion.", "A label such as Li1 counts that element's sites, in the structure's order.", "The formation energy is relative to bcc Li, hcp Re and O₂ molecules.", "Our list of phases has no other structure of this formula, so none was compared.", "The magnetic orders were compared without spin–orbit coupling, which is strong on Re, and can change which is lowest.", "r²SCAN can choose the wrong magnetic order, or give one to a crystal that really has none."], "caution": "Some of these results are doubtful; see the notes after them.", "values": {"formation_energy_eV_per_atom": -2.094, "energy_above_hull_meV_per_atom": 15, "cohesive_energy_eV_per_atom": 4.9, "band_gap_eV": 0.46, "gap_is_direct": false, "least_direct_gap_eV": 0.54, "density_g_per_cm3": 5.57, "volume_Å3_per_atom": 8.76, "magnetic_order": "ferromagnetic", "kind_of_order_is_decided_in_this_method": false, "net_moment_μB_per_formula_unit": 1.0, "formation_energy_with_spin_orbit_eV_per_atom": -2.09, "band_gap_with_spin_orbit_eV": 0.45, "dimensions_of_bonding": 3, "is_polar": false, "nearest_neighbours_Å": {"Re–O": 1.85, "Li–O": 2.0}, "neighbours": {"Li1": "6 O (2 at 2.00, 2 at 2.08 and 2 at 2.10 Å) [LiO₆ octahedron, angles 82 to 98°]", "Li2 and Li3": "6 O at 2.00 to 2.29 Å [LiO₆ octahedron, uneven bonds, angles 80 to 98°]", "Li4 and Li5": "6 O at 2.02 to 2.18 Å [LiO₆ octahedron, angles 81 to 95°]", "Re": "6 O at 1.85 to 2.08 Å [ReO₆ octahedron, uneven bonds, angles 81 to 94°]", "O1, O2, O3 and O5": "1 Re at 1.85 to 1.90 Å and 5 Li at 2.00 to 2.25 Å", "O4": "4 Li at 2.00 to 2.29 Å and 2 Re at 2.06 and 2.08 Å"}, "shortest_distances_of_other_pairs_Å": {"Li–Li": 2.8, "Li–Re": 2.83, "Re–Re": 3.15}, "lowest_mixture_of_other_formulas": [{"formula": "Li5ReO6", "space_group": "C2/m", "share_of_atoms": 0.927, "formation_energy_eV_per_atom": -2.145, "structure_is_from": "the Materials Project"}, {"formula": "Li3Re3O8", "space_group": "R3m", "share_of_atoms": 0.064, "formation_energy_eV_per_atom": -1.903, "structure_is_from": "our own calculations"}, {"formula": "Re", "share_of_atoms": 0.009}], "energy_above_that_mixture_meV_per_atom": 15}, "structure": {"cell": {"a": 4.993, "b": 5.075, "c": 7.726, "alpha": 108.19, "beta": 101.16, "gamma": 101.53}, "sites": [["Li", "1a", 0, 0, 0], ["Li", "1f", 0.5, 0, 0.5], ["Li", "2i", 0.0811, 0.1916, 0.6891], ["Li", "2i", 0.2028, 0.4039, 0.4048], ["Li", "2i", 0.2938, 0.5849, 0.0996], ["Re", "2i", 0.3928, 0.789, 0.7869], ["O", "2i", 0.0803, 0.6205, 0.8496], ["O", "2i", 0.1658, 0.805, 0.5651], ["O", "2i", 0.2803, 0.0049, 0.2425], ["O", "2i", 0.362, 0.1829, 0.9575], ["O", "2i", 0.4446, 0.4292, 0.6599]], "relaxed_in": "r²SCAN", "before_relaxation": {"source": "a calculated one from the Open Quantum Materials Database", "space_group": "P-1", "cell": {"a": 5.036, "b": 5.067, "c": 7.711, "alpha": 108.12, "beta": 101.69, "gamma": 101.21}, "sites": [["Li", "1a", 0, 0, 0], ["Li", "1f", 0.5, 0, 0.5], ["Li", "2i", 0.0725, 0.1917, 0.6916], ["Li", "2i", 0.1992, 0.3937, 0.3963], ["Li", "2i", 0.2812, 0.5977, 0.1016], ["Re", "2i", 0.3902, 0.7817, 0.7823], ["O", "2i", 0.0703, 0.607, 0.8454], ["O", "2i", 0.1618, 0.8077, 0.5643], ["O", "2i", 0.274, 0.0129, 0.2498], ["O", "2i", 0.3707, 0.1714, 0.9567], ["O", "2i", 0.4481, 0.422, 0.6628]]}}, "notes_on_the_results": {"notes": ["Through its 6 O, each Li shares edges with 8 to 10 Li and 2 to 4 Re, and corners with 3 to 6 Li (Li–O–Li 169 to 173°) and 0 to 3 Re. Through its 6 O, Re shares edges with 11 Li and 1 Re, and corners with 6 Li.", "The relaxed crystal is itself among the listed phases, one from OQMD.", "The magnetic order is undecided, since the lowest states are too close to rank with confidence.", "The gap depends on the order: in r²SCAN and on the same k-points, another state, with opposed spins and no net moment, has a gap that is 0.16 eV wider.", "The band gap is indirect, from a point near k = (0.32, 0.12, 0.2) to the zone-boundary point k = (0.5, 0, −0.5). Both edges of the gap belong to the majority spin. The least direct gap within one spin lies at a point near k = (0.48, 0.02, −0.55). Here k is in the reciprocal axes of the conventional cell.", "Without a U, the gap in r²SCAN of a compound with moments on an open d shell can be several times too narrow."]}, "run_times": {"relaxation_and_ground_state": ["The learned potential PET-MAD, first guess at the structure, which DFT may not use (20 atoms): 17 s on 4 vCPUs (Intel Xeon).", "r²SCAN single point, 28 runs (spin-polarised): from 4 s (20 atoms, 72 k-points, light settings) to 37 s (40 atoms, 135 k-points) on 16 vCPUs, summing to 5.7 min.", "r²SCAN single point (20 atoms, 75 k-points, light settings): 11 s on 4 vCPUs (Intel Xeon).", "r²SCAN relaxation (20 atoms, 216 k-points, spin-polarised, 9 steps): 26 s on 16 vCPUs (AMD EPYC).", "r²SCAN single point with band energies, 4 runs (20 atoms, spin-polarised): from 4 s (75 k-points, bands at 23 k-points) to 34 s (270 k-points, bands at 442 k-points) on 16 vCPUs, summing to 70 s.", "r²SCAN+SOC single point with band energies (20 atoms, 75 k-points, bands at 23 k-points): 21 s on 16 vCPUs (Intel Xeon).", "Together these used 2.1 vCPU-hours."]}}